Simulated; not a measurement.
{"formula": "K3(CO3)F", "space_group": "R-3c", "property": "quasiparticle band gap", "method": {"name": "G₀W₀ from r²SCAN, without phonons or spin–orbit coupling", "program": "dft", "known_error": "In our tests on 11 crystals to which it gave over 7 eV, G₀W₀ from r²SCAN missed the measured band gap by 0.45 eV on average and by up to 0.9, and was too wide in all five oxides and too narrow in three of four fluorides."}, "notes": ["Excitons absorb light below this gap: by some tens of meV in a covalent semiconductor, by up to several tenths of an eV in an oxide, and by 1 to 4 eV where molecular ions or separate groups, such as NO₂⁻ or VO₄³⁻, hold them.", "The DFT code gives the quasiparticle levels, and our own scripts extrapolate them in plane waves and k-points and interpolate them onto a denser mesh of k-points.", "Coordinates of k are in the reciprocal axes of the conventional cell."], "caution": "Some of these results are doubtful; see the notes after them.", "structure": {"cell": {"a": 7.421, "c": 16.106}, "sites": [["K", "18e", 0.4305, 0, 0.25], ["C", "6a", 0, 0, 0.25], ["O", "18e", 0.8254, 0, 0.25], ["F", "6b", 0, 0, 0]], "relaxed_in": "r²SCAN", "starting_structure": "a measured one from the Crystallography Open Database"}, "values": {"band_gap_eV": 7.65, "gap_type": "direct, or nearly so", "valence_top_at": "Γ", "conduction_bottom_at": "Γ", "least_direct_gap_eV": 7.65, "numerical_error_eV": 0.11, "quasiparticle_weight_at_valence_top": 0.81, "quasiparticle_weight_at_conduction_bottom": 0.89, "gap_between_the_same_states_in_r²SCAN_eV": 4.68, "gap_between_the_same_states_with_bare_exchange_eV": 14.4}, "ground_state": {"method": "r²SCAN", "program": "dft", "energy_above_hull_meV_per_atom": 3, "band_gap_eV": 4.68, "magnetic_order": "none"}, "notes_on_the_results": {"notes": ["Other k-points, in another valley or along a flat band, lie so near an edge in energy that whether the gap is direct is too close to tell. Taken at face value, the valence band is 0.05 eV lower at a point near k = (0.17, 0, 0.67) than at Γ.", "On 27 k-points, with the screening and the empty bands cut off at 100 eV, G₀W₀'s gap is an unconverged 6.94 eV. Extrapolating the mesh, from 8 and 27 points, changes that by −0.01 eV. Extrapolating the basis, by runs with harder PAW files and cutoffs of up to 260 eV on a coarser mesh, and by a remainder that is fitted to higher cutoffs in small cells, changes it by +0.72 eV. The numerical error is about ±0.11 eV, mostly from the basis.", "Leaving out phonons usually makes so wide a gap wider than the real one, but G₀W₀ itself can fall short here, and the two errors then partly cancel: against measured gaps with the phonons' narrowing removed, G₀W₀ from r²SCAN was 0.3 eV too narrow in MgO and 0.9 in LiF."]}, "run_times": {"this_property": ["G₀W₀@r²SCAN quasiparticle energies with their ground state, 4 runs (16 atoms): from 10 s (4 k-points, 637 bands, 100 eV screening cutoff) to 37 s (4 k-points, 1,288 bands, 165 eV screening cutoff) on 4 vCPUs (Intel Xeon), summing to 83 s.", "G₀W₀@r²SCAN quasiparticle energies with their ground state, 2 runs (16 atoms): 8 s (3×3×3 k-mesh, 637 bands, 100 eV screening cutoff) and 25 s (4 k-points, 2,493 bands, 260 eV screening cutoff) on 16 vCPUs (AMD EPYC).", "r²SCAN single point with band energies (16 atoms, 50 k-points, bands at 5 k-points): 9 s on 4 vCPUs (Intel Xeon).", "Together these used 15 vCPU-minutes."]}}